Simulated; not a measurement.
{"formula": "Ba8MgGa2", "space_group": "Imm2", "property": "electric field gradients and quadrupole couplings", "method": {"name": "r²SCAN", "program": "dft", "known_error": "These runs use the DFT code's usual PAW data, as the ground state did."}, "notes": ["The gradients are for atoms at rest. Vzz is the tensor's principal value of largest size. A coupling is the size of eQVzz/h, for the isotope's tabulated quadrupole moment Q (Stone, IAEA, INDC(NDS)-0833, 2021). A site's number counts its element's sites in the structure's order.", "The gradients are those of the magnetic state, whose order, uneven filling of the orbitals or slight distortion can give a site a gradient or an asymmetry that the structure's symmetry forbids. Where it makes a site's atoms differ, the largest is given. An NQR line leaves out the hyperfine field of that order, which would split it."], "caution": "Some of these results are doubtful; see the notes after them.", "structure": {"cell": {"a": 6.054, "b": 20.01, "c": 8.305}, "sites": [["Ba", "2a", 0, 0, 0], ["Ba", "2b", 0, 0.5, 0.2227], ["Ba", "4d", 0, 0.1637, 0.6443], ["Ba", "4d", 0, 0.2101, 0.1007], ["Ba", "4d", 0, 0.3968, 0.7751], ["Mg", "2a", 0, 0, 0.4335], ["Ga", "4d", 0, 0.3411, 0.3888]], "relaxed_in": "r²SCAN", "starting_structure": "a calculated one from the Alexandria database"}, "values": {"sites": {"Ba1": {"Vzz_1e21_V_per_m2": 3.32, "asymmetry": 0.26, "isotope": "137Ba", "quadrupole_coupling_size_MHz": 18.9, "highest_NQR_line_MHz": 9.58}, "Ba2": {"Vzz_1e21_V_per_m2": -10.0, "asymmetry": 0.43, "isotope": "137Ba", "quadrupole_coupling_size_MHz": 57.3, "highest_NQR_line_MHz": 29.5}, "Ba3": {"Vzz_1e21_V_per_m2": 2.14, "asymmetry": 0.02, "isotope": "137Ba", "quadrupole_coupling_size_MHz": 12.2, "highest_NQR_line_MHz": 6.09}, "Ba4": {"Vzz_1e21_V_per_m2": -6.0, "asymmetry": 0.81, "isotope": "137Ba", "quadrupole_coupling_size_MHz": 34.2, "highest_NQR_line_MHz": 18.9}, "Ba5": {"Vzz_1e21_V_per_m2": -4.15, "asymmetry": 0.13, "isotope": "137Ba", "quadrupole_coupling_size_MHz": 23.7, "highest_NQR_line_MHz": 11.9}, "Mg": {"Vzz_1e21_V_per_m2": -0.49, "asymmetry": 0.12, "isotope": "25Mg", "quadrupole_coupling_size_MHz": 2.35, "highest_NQR_line_MHz": 0.703}, "Ga": {"Vzz_1e21_V_per_m2": 2.97, "asymmetry": 0.65, "Vzz_axis": "along b", "isotope": "69Ga", "quadrupole_coupling_size_MHz": 12.3, "highest_NQR_line_MHz": 6.57}}}, "ground_state": {"method": "r²SCAN", "program": "dft", "energy_above_hull_meV_per_atom": null, "magnetic_order": "ferromagnetic"}, "notes_on_the_results": {"notes": ["At Ba1, Ba2, Ba3, Ba4, Ba5 and Mg, a coarser mesh of k-points may change the gradient by up to a quarter, or by 0.04 × 10²¹ V/m² where it is small.", "Where the asymmetry is near 1, Vzz's sign and axis say little.", "The remaining notes are on the crystal's structure and ground state.", "DFT often gives a metal weak moments that the real one lacks, so this one's may not be real.", "We don't give the energy above the hull, which is in doubt."]}, "run_times": {"this_property": ["r²SCAN single point with electric field gradients (11 atoms, 384 k-points, spin-polarised): 2.9 min on 16 vCPUs (Intel Xeon).", "r²SCAN single point with electric field gradients on a coarser k-mesh as a check (11 atoms, 200 k-points, spin-polarised): 8.1 min on 4 vCPUs (Intel Xeon).", "Together these used 79 vCPU-minutes."]}}